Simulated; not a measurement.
{"step": "Ta(N(CH3)2)N* → Ta(N(CH3)2)* + N*", "face": "ε-TaN(10-11)", "about": "Part of a network of reactions for the thermal atomic layer deposition of TaN on itself. The slab was cut from the crystal at rev-vdW-DF2's lattice (a = 5.210, c = 2.913 Å), and is 9.2 Å thick, with its lowest 58% of atoms held and N outermost. In rev-vdW-DF2 it had the lowest surface energy of 12 endings with the film's own formula, of 4 low-index faces that aren't polar, each in its smallest cell. In rev-vdW-DF2's tests of this slab with Cl, CO and an adatom, a finer k-mesh than the energies' moved an energy of adsorption by up to 0.02 eV (0.7%), a wider cell (where the site was the same) by 0.006 eV (0.3%), and more held layers by 0.03 eV (1.1%), where the percentages are of those energies' mean size. Vibrations are taken on a rigid slab, so by the reduced mass the stretch of a bond to one of its N, other than H's, can be a quarter or more too low. The film is taken to be this form of the crystal, though it may grow in another, or be amorphous.", "method": "Plane-wave PAW DFT in our DFT code. rev-vdW-DF2 made the structures and vibrations, from starts that learned potentials proposed, and r²SCAN+rVV10, optB88-vdW and RPBE are single points on those structures. optB88-vdW is close kin to rev-vdW-DF2, so their agreement shows little, and RPBE has no dispersion, so it binds large fragments too weakly. A star marks what is adsorbed. Each fragment is alone in its cell on a clean face, where a film that grows is crowded and rough. Energies are electronic, with no zero-point energy unless they say so. The slab is Ta48N48, with its lowest 56 atoms held, in a cell of 1.12 nm² by 27.5 Å, with a dipole correction. Its k-mesh is 2×2 shifted for structures and 3×3 shifted for energies, which are extrapolated from a Gaussian smearing of 0.2 eV. Each energy had a search for lower electronic states. rev-vdW-DF2's also tested for a magnet, and the other methods have spin only where it found one. Wavenumbers are with the slab held still, so by the reduced mass the stretch of a bond to one of its atoms is too low, by up to about half where that atom is much the lighter. Reactants and products are each at their lowest found, and apart, from runs that aren't among those timed here. Atoms count as bonded within 1.22 times the sum of their covalent radii plus 0.1 Å, and hollows of different stacking aren't told apart.", "search": "The learned potential PET-MAD began 18 scans and 40 guesses with the bonds half made, and refined the lowest, which it also tried at 24 other places. Another learned potential climbed from 32 copies of the lowest tops. DFT tried 3 of the lowest paths, and a lower one may exist. Moves between sites and conformers are taken to be faster than the step. One calculator jumped between all these structures, which is the likely cause of any warning on its trajectory's energy.", "known_errors": ["Against 15 barriers of small molecules on Ru, Rh, Ir and NiAl, derived from measurements (three are those of functionals that match molecular beams, one of them RPBE), the mean absolute error was 0.41 eV (46% of the mean size) in rev-vdW-DF2, 0.50 (55%) in r²SCAN+rVV10, 0.35 (39%) in optB88-vdW and 0.16 (18%) in RPBE. On average rev-vdW-DF2 put the 7 from the gas 0.56 eV (77%) too low, the 5 splittings on the surface 0.29 eV (31%) too low and the 3 recombinations 0.28 eV (22%) too high. In rev-vdW-DF2, 29 differences between them of over 0.2 eV (0.87 on average) were 58% off, and 86% had the right sign. So rev-vdW-DF2 missed our pass mark (0.2 eV and 25%, with differences under 50% off and 85% right in sign). RPBE met it. Trends between faces are barely tested. No measured case had a halogen, a precursor or a large ligand, or was on Mo or a silicide.", "In all 26 whole reactions that were checked against tabulated enthalpies (of metal halides, carbonyls and RuO₄), all four methods put the way from the gaseous precursor to the film too far uphill, by a mean 1.6 to 1.9 eV a molecule (47% to 57% of the mean size). Their spread doesn't show this error, and how it's shared among the steps is unknown.", "A random 162 steps were searched again on PET-MAD alone, about three times as hard and from another seed. In rev-vdW-DF2 its top was over 0.1 eV lower (about 14% of a typical barrier) in 24, and that much higher in 11. Only 10 of the lower ones were converged saddles that lead to the products, and those were at most 0.5 eV lower.", "As a test of the program alone, VASP made r²SCAN+rVV10 single points on the same structures for 1099 steps of smaller fragments without spin. Its barriers differed from our DFT code's by a mean 0.004 eV (0.6% of their mean size), and by at most 0.03."], "outcome": "The top is a saddle that was converged on DFT's forces, with a negative curvature along its mode. DFT relaxations from its two sides gave the structures before and after it. Those could stop at 0.05 eV/Å, so either may be a shelf and no true minimum.", "top_above_the_reactants_eV": {"rev-vdW-DF2": 1.39, "r²SCAN+rVV10": 1.56, "optB88-vdW": 1.34, "RPBE": 1.7, "range": "0.36 eV, 24% of their mean size (0.22 eV without RPBE)"}, "reaction_energy_eV": {"rev-vdW-DF2": 1.07, "r²SCAN+rVV10": 1.15, "optB88-vdW": 1.02, "RPBE": 0.89, "range": "0.26 eV, 25% of their mean size (0.13 eV without RPBE)", "signs": "agree"}, "rates": {"about": "By transition-state theory, at kT/h over the highest in free energy of the top and the two sides, with no tunnelling, diffusion or count of equivalent paths. Where two fragments meet, a constant is per site, and is to be multiplied by both coverages. The adsorbate's atoms vibrate harmonically on a rigid slab, with imaginary modes and those under 50 cm⁻¹ raised to that, which understates the entropy of what is loosely bound.", "°C": [200, 300, 400], "forward": {"rev-vdW-DF2_zero_point_change_to_the_top_eV": -0.04, "rev-vdW-DF2_prefactor_over_the_top_at_300_°C_per_s": "2.0e+12", "log10_rate_constant_per_s": {"rev-vdW-DF2": [-2.1, 0.4, 2.2], "r²SCAN+rVV10": [-4.0, -1.1, 0.9], "optB88-vdW": [-1.6, 0.8, 2.6], "RPBE": [-5.5, -2.3, -0.1], "range": [3.9, 3.1, 2.7], "range_without_RPBE": [2.4, 1.9, 1.7]}}, "backward": {"rev-vdW-DF2_zero_point_change_to_the_top_eV": -0.01, "rev-vdW-DF2_prefactor_over_the_top_at_300_°C_per_s": "5.4e+11", "log10_rate_constant_per_s": {"rev-vdW-DF2": [8.4, 9.0, 9.4], "r²SCAN+rVV10": [7.4, 8.2, 8.7], "optB88-vdW": [8.4, 9.0, 9.4], "RPBE": [3.2, 4.7, 5.8], "range": [5.2, 4.3, 3.6], "range_without_RPBE": [1.0, 0.8, 0.7]}}}, "in_rev-vdW-DF2": {"apart": {"Ta(N(CH3)2)N*": "Ta to 2 N and 4 Ta; N to 2 Ta", "Ta(N(CH3)2)*": "Ta to 2 N and 4 Ta", "N*": "N to 3 Ta"}, "along_the_path": {"before": {"eV_against_the_top_on_the_structures_mesh": -1.22, "parting_Ta1–N11_Å": 1.98, "bonded": "Ta to 2 N and 4 Ta; N to 1 Ta; N to 2 Ta"}, "top": {"eV_against_the_top_on_the_structures_mesh": 0.0, "parting_Ta1–N11_Å": 3.51, "bonded": "Ta to 2 N and 4 Ta; N to 1 Ta; N to 3 Ta"}, "after": {"eV_against_the_top_on_the_structures_mesh": -0.02, "parting_Ta1–N11_Å": 3.8, "bonded": "Ta to 2 N and 4 Ta; N to 1 Ta; N to 3 Ta"}}, "at_the_top": {"bonds_to_the_slab_Å": {"Ta1–N(s)": [1.96, 2.04], "Ta1–Ta(s)": [2.83, 2.85, 2.96, 3.65], "N6–Ta(s)": [2.36], "N11–Ta(s)": [1.95, 2.23, 2.31]}, "own_bonds_Å": {"Ta1–N6": 2.09, "C2–N6": 1.48, "N6–C7": 1.47}, "bader_charge_e": -0.6, "bader_charges_e": {"Ta1": 1.38, "C2": 0.25, "N6": -1.2, "C7": 0.32, "N11": -1.41}, "work_function_eV": {"clean": 4.28, "with_it": 3.55}, "d_band_centre_of_the_bonded_atoms_when_clean_eV": 0.92, "largest_move_of_a_slab_atom_Å": 0.22, "wavenumbers_cm-1": "63 67 90 99 138 159 168 186 248 266 286 345 395 495 618 855 1024 1060 1106 1116 1211 1381 1382 1405 1426 1441 1457 2806 2883 2918 2938 2967 3027", "structure_Å": "Ta1 0.00 0.00 0.98; C2 1.87 1.44 2.52; H3 1.77 1.30 3.61; H4 2.77 2.04 2.30; H5 1.00 2.06 2.18; N6 1.91 0.14 1.81; C7 2.84 -0.78 2.47; H8 2.82 -1.76 1.97; H9 2.56 -0.91 3.54; H10 3.88 -0.39 2.44; N11 -3.22 1.26 0.40; Ta(s) -1.91 0.47 -1.22; Ta(s) 0.21 -2.17 -0.85; Ta(s) 0.11 3.15 -0.87; N(s) 0.18 1.08 -0.73; Ta(s) 2.39 0.40 -0.48; N(s) -1.38 -1.16 0.20; Ta(s) -5.09 0.50 -0.74; Ta(s) -3.13 3.01 -0.47"}}, "doubts": ["Some of these results are doubtful; see the notes after them."], "notes_on_the_results": {"doubts": ["On a rigid slab the saddle has no imaginary mode, so its lowest one is left out of the rates."]}, "run_times": ["a search for a fragment's poses with the learned potential PET-MAD (107 atoms): 629 s on 16 vCPUs (AMD EPYC).", "a search for a step's saddles with the learned potential PET-MAD (107 atoms): 862 s on 16 vCPUs (AMD EPYC).", "rev-vdW-DF2 search for a saddle and its ends in our DFT code, with the learned potential PET-MAD choosing the steps, 2 runs (107 atoms): 1,238 to 2,317 s each on 16 vCPUs (AMD EPYC, Intel Xeon).", "rev-vdW-DF2 relaxation of a slab in our DFT code (96 atoms): 72 s on 16 vCPUs (AMD EPYC).", "rev-vdW-DF2 single point on a slab in our DFT code, with a search for lower electronic states, 3 runs (96 to 107 atoms): 88 to 834 s each on 16 vCPUs (AMD EPYC, Intel Xeon).", "r²SCAN+rVV10 single point on a slab in our DFT code, with a search for lower electronic states, 2 runs (96 to 107 atoms): 280 to 290 s each on 16 vCPUs (AMD EPYC).", "optB88-vdW single point on a slab in our DFT code, with a search for lower electronic states, 2 runs (96 to 107 atoms): 127 to 137 s each on 16 vCPUs (AMD EPYC, Intel Xeon).", "RPBE single point on a slab in our DFT code, with a search for lower electronic states, 2 runs (96 to 107 atoms): 103 to 130 s each on 16 vCPUs (Intel Xeon).", "searches for saddles and their ends with a learned potential, and not DFT (107 atoms): 26 s on one shared H100.", "rev-vdW-DF2 force constants of an adsorbate by finite differences in our DFT code, 2 runs (107 atoms): 1,083 to 1,788 s each on 16 vCPUs (AMD EPYC, Intel Xeon)."]}